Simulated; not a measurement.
{"formula": "Ba2Ti11O24", "space_group": "P1", "property": "relaxed structure and formation energy", "method": {"name": "r²SCAN", "program": "dft", "known_error": "On oxides and halides in our tests, it missed measured formation enthalpies by 0.07 eV per atom and volumes by 1% on average. Its competing phases and elements may have used any of our builds. Put on one zero, their energies agreed within 0.13 meV per atom in nine of ten, but about one magnetic run in fifty ended in another state."}, "notes": ["The hull is built from a list of measured and predicted phases of these elements, in the same method. Most of those were relaxed by a learned potential and then loosely by DFT, which in a few left the potential's cell as it was.", "In our tests the cohesive energies of 22 transition metals missed by 0.4 eV per atom on average, and a compound carries its elements' errors in proportion.", "A label such as Ba1 counts that element's sites, in the structure's order.", "The formation energy is relative to bcc Ba, ω-Ti (lower in r²SCAN than its usual form) and O₂ molecules.", "Our list of phases has no other structure of this formula, so none was compared.", "The relaxed crystal is itself among the listed phases, one from the Materials Project.", "In a wide-gap oxide of Ti, V, Nb, Ta, Mo or W, the gap in r²SCAN is typically 0 to 15% below the measured edge of absorption, by our tests."], "caution": "Some of these results are doubtful; see the notes after them.", "structure": {"cell": {"a": 7.144, "b": 7.418, "c": 8.898, "alpha": 77.91, "beta": 77.63, "gamma": 84.85}, "sites": [["Ba", "1a", -0.0036, -0.0166, 0.0109], ["Ba", "1a", 0.0157, 0.0104, 0.4391], ["Ti", "1a", 0.2054, 0.5427, 0.7561], ["Ti", "1a", 0.2117, 0.541, 0.4204], ["Ti", "1a", 0.2197, 0.5194, 0.0925], ["Ti", "1a", 0.5, 0.1664, 0.9462], ["Ti", "1a", 0.4989, 0.1859, 0.6048], ["Ti", "1a", 0.5209, 0.1694, 0.2651], ["Ti", "1a", 0.5349, 0.8195, 0.4817], ["Ti", "1a", 0.5348, 0.8181, 0.8375], ["Ti", "1a", 0.8258, 0.4906, 0.3245], ["Ti", "1a", 0.8278, 0.4848, 0.004], ["Ti", "1a", 0.8415, 0.4577, 0.6691], ["O", "1a", 0.0464, 0.641, 0.931], ["O", "1a", 0.0474, 0.6461, 0.603], ["O", "1a", 0.0544, 0.6497, 0.2641], ["O", "1a", 0.3218, 0.3952, 0.5963], ["O", "1a", 0.3264, 0.395, 0.9247], ["O", "1a", 0.3398, 0.4068, 0.2626], ["O", "1a", 0.3632, 0.0905, 0.1489], ["O", "1a", 0.3655, 0.0658, 0.8159], ["O", "1a", 0.3735, 0.0702, 0.4731], ["O", "1a", 0.3507, 0.7287, 0.0121], ["O", "1a", 0.3564, 0.7392, 0.3896], ["O", "1a", 0.3777, 0.7274, 0.6969], ["O", "1a", 0.6486, 0.2859, 0.7236], ["O", "1a", 0.6595, 0.2865, 0.4011], ["O", "1a", 0.6694, 0.2695, 0.0569], ["O", "1a", 0.6514, 0.9482, 0.6178], ["O", "1a", 0.6678, 0.9567, 0.9271], ["O", "1a", 0.6882, 0.9641, 0.2993], ["O", "1a", 0.7062, 0.6075, 0.8319], ["O", "1a", 0.7131, 0.618, 0.4952], ["O", "1a", 0.7141, 0.6061, 0.1613], ["O", "1a", 0.9808, 0.3551, 0.8253], ["O", "1a", 0.9846, 0.3567, 0.1634], ["O", "1a", 0.9841, 0.3625, 0.4936]], "relaxed_in": "r²SCAN", "before_relaxation": {"source": "a calculated one from the Materials Project", "space_group": "P1", "cell": {"a": 7.329, "b": 7.406, "c": 8.977, "alpha": 78.1, "beta": 77.91, "gamma": 87.55}, "sites": [["Ba", "1a", 0, 0, 0], ["Ba", "1a", 0.0153, 0.0056, 0.4387], ["Ti", "1a", 0.2093, 0.5342, 0.7604], ["Ti", "1a", 0.2113, 0.5261, 0.4265], ["Ti", "1a", 0.2162, 0.518, 0.0968], ["Ti", "1a", 0.4968, 0.1704, 0.9462], ["Ti", "1a", 0.498, 0.1861, 0.6043], ["Ti", "1a", 0.5123, 0.1671, 0.2657], ["Ti", "1a", 0.541, 0.8179, 0.4802], ["Ti", "1a", 0.545, 0.8217, 0.836], ["Ti", "1a", 0.8276, 0.4966, 0.3242], ["Ti", "1a", 0.8297, 0.496, 0.0033], ["Ti", "1a", 0.8411, 0.4688, 0.6685], ["O", "1a", 0.061, 0.6453, 0.9309], ["O", "1a", 0.0617, 0.6461, 0.6018], ["O", "1a", 0.067, 0.6481, 0.2645], ["O", "1a", 0.3059, 0.3775, 0.6051], ["O", "1a", 0.3079, 0.3795, 0.9316], ["O", "1a", 0.3172, 0.386, 0.2706], ["O", "1a", 0.3622, 0.0765, 0.1486], ["O", "1a", 0.369, 0.0527, 0.8178], ["O", "1a", 0.3735, 0.0551, 0.4764], ["O", "1a", 0.3775, 0.7096, 0.0145], ["O", "1a", 0.378, 0.7159, 0.3891], ["O", "1a", 0.395, 0.7135, 0.6978], ["O", "1a", 0.6343, 0.3038, 0.7239], ["O", "1a", 0.6401, 0.3045, 0.3998], ["O", "1a", 0.6498, 0.2906, 0.0588], ["O", "1a", 0.6558, 0.9618, 0.6151], ["O", "1a", 0.6724, 0.9745, 0.9228], ["O", "1a", 0.6858, 0.9765, 0.297], ["O", "1a", 0.7245, 0.6256, 0.8261], ["O", "1a", 0.7315, 0.6342, 0.4914], ["O", "1a", 0.7344, 0.6266, 0.1567], ["O", "1a", 0.9688, 0.3582, 0.8288], ["O", "1a", 0.9695, 0.3565, 0.165], ["O", "1a", 0.97, 0.3602, 0.4976]]}}, "values": {"formation_energy_eV_per_atom": -3.338, "energy_above_hull_meV_per_atom": 29, "cohesive_energy_eV_per_atom": 6.68, "band_gap_eV": 3.16, "density_g_per_cm3": 4.37, "volume_Å3_per_atom": 12.16, "magnetic_order": "none", "dimensions_of_bonding": 3, "is_polar": true, "nearest_neighbours_Å": {"Ti–O": 1.81, "Ba–O": 2.65}, "neighbours": {"Ba1 and Ba2": "10 O at 2.65 to 3.34 Å [more O from 3.46 Å]", "Ti1, Ti2, Ti3, Ti4, Ti5, Ti6, Ti7, Ti8, Ti9, Ti10 and Ti11": "6 O at 1.81 to 2.12 Å [TiO₆ octahedron, uneven bonds, angles 77 to 106°]", "O1, O2, O8, O9 and O16": "3 Ti at 1.94 to 2.10 Å and 1 Ba at 2.72 to 2.87 Å", "O3 and O23": "3 Ti at 1.97 to 2.07 Å and 2 Ba at 3.04 to 3.33 Å", "O4, O5, O6, O13, O19 and O20": "3 Ti at 1.88 to 2.09 Å", "O7 and O18": "2 Ti at 1.86 to 1.92 Å (100 to 101° apart) and 2 Ba at 2.95 to 3.34 Å", "O10 and O11": "2 Ti at 1.81 to 1.86 Å (138° apart) and 1 Ba at 3.02 to 3.03 Å", "O12": "3 Ti (1 at 1.84, 1 at 2.02 and 1 at 2.09 Å)", "O14 and O15": "3 Ti at 1.93 to 2.08 Å and 1 Ba at 3.03 to 3.15 Å", "O17": "2 Ti at 1.85 and 1.89 Å (102° apart) and 1 Ba at 2.65 Å", "O21": "2 Ti at 1.83 Å (103° apart)", "O22 and O24": "3 Ti at 1.87 to 2.12 Å and 1 Ba at 2.74 to 2.91 Å"}, "shortest_distances_of_other_pairs_Å": {"Ti–Ti": 2.86, "Ba–Ti": 3.66, "Ba–Ba": 3.89}, "lowest_mixture_of_other_formulas": [{"formula": "Ba2Ti9O20", "space_group": "P-1", "share_of_atoms": 0.838, "formation_energy_eV_per_atom": -3.375, "structure_is_from": "the Materials Project"}, {"formula": "TiO2", "space_group": "I4_1/amd", "share_of_atoms": 0.162, "formation_energy_eV_per_atom": -3.326, "structure_is_from": "the Materials Project"}], "energy_above_that_mixture_meV_per_atom": 29}, "notes_on_the_results": {"notes": ["DFT reaches this structure both by itself and after a learned potential has taken the relaxation's first steps. No distortion of lower symmetry was looked for, except any that an order of spins or orbitals brings, so the crystal may be unstable against one.", "Through its 10 O, Ba1 shares faces with 1 Ba and 2 Ti, edges with 4 Ti, and corners with 12 Ti. Through its 10 O, Ba2 shares faces with 1 Ba and 2 Ti, edges with 5 Ti, and corners with 11 Ti. Through its 6 O, each Ti shares a face with 0 to 1 Ba, edges with 0 to 3 Ba and 3 to 4 Ti, and corners with 1 to 3 Ba and 3 to 4 Ti (Ti–O–Ti 124 to 138°).", "The TiO₂ in the mixture lies 14 meV per atom below its usual form, which is in space group P4_2/mnm (COD 9001681).", "No moments survive from a start with parallel spins.", "Whether the band gap is direct is left open, since the calculated cell is nearly 3 copies of a smaller one, whose bands it folds together."]}, "run_times": {"relaxation_and_ground_state": ["The learned potential PET-MAD, first guess at the structure, which DFT may not use (37 atoms): 26 s on 4 vCPUs (AMD EPYC).", "r²SCAN single point, 3 runs (37 atoms): from 27 s (24 k-points, spin-polarised) to 32 s (100 k-points) on 16 vCPUs (AMD EPYC), summing to 90 s.", "r²SCAN relaxation, 2 runs (37 atoms): 28 s (24 k-points, 6 steps) and 28 s (18 k-points, 8 steps) on 16 vCPUs (AMD EPYC).", "r²SCAN single point with band energies, 3 runs (37 atoms, 24 k-points): from 29 s (bands at 30 k-points) to 64 s (bands at 107 k-points) on 16 vCPUs (AMD EPYC), summing to 2.3 min.", "Together these used 77 vCPU-minutes."]}}